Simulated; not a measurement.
{"formula": "Cs2CdSnSe4", "space_group": "I-42m", "property": "electric field gradients and quadrupole couplings", "method": {"name": "r²SCAN+rVV10", "program": "dft", "known_error": "In our tests on 74 crystals, 83 quadrupole couplings of various elements lay typically 10% from the measured ones, and within 25% four times in five, though small ones can be far off."}, "notes": ["The gradients are for atoms at rest. Vzz is the tensor's principal value of largest size. A coupling is the size of eQVzz/h, for the isotope's tabulated quadrupole moment Q (Stone, IAEA, INDC(NDS)-0833, 2021).", "Spin–orbit coupling is left out, which can move the gradients at and beside Sn. In our tests it moved some heavy elements' by next to nothing, and Bi's in Bi₂Se₃ by over half.", "The remaining notes are on the crystal's structure and ground state.", "The gap in r²SCAN+rVV10 is typically 20 to 30% too narrow, by our tests.", "With spin–orbit coupling a gap in r²SCAN+rVV10 is usually too narrow, so it needn't be nearer the real one than the gap without."], "values": {"sites": {"Cs": {"Vzz_1e21_V_per_m2": 8.69, "asymmetry": 0.39, "Vzz_axis": "along c (towards a neighbouring Cs)", "isotope": "133Cs", "quadrupole_coupling_size_MHz": 0.721, "highest_NQR_line_MHz": 0.152}, "Cd": {"Vzz_1e21_V_per_m2": -6.05, "asymmetry": 0.0}, "Sn": {"Vzz_1e21_V_per_m2": -3.96, "asymmetry": 0.0}, "Se": {"Vzz_1e21_V_per_m2": 29.5, "asymmetry": 0.66}}}, "structure": {"cell": {"a": 8.569, "c": 7.143}, "sites": [["Cs", "4c", 0, 0.5, 0], ["Cd", "2a", 0, 0, 0], ["Sn", "2b", 0, 0, 0.5], ["Se", "8i", 0.1596, 0.1596, 0.2657]], "relaxed_in": "r²SCAN+rVV10", "starting_structure": "a calculated one, made by putting other elements into a structure from the Materials Project or the Crystallography Open Database and relaxing it with the learned potential PET-OMat"}, "ground_state": {"method": "r²SCAN+rVV10", "program": "dft", "energy_above_hull_meV_per_atom": 0, "magnetic_order": "none"}, "run_times": {"this_property": ["r²SCAN+rVV10 single point with electric field gradients (8 atoms, 144 k-points): 27 s on 4 vCPUs (Intel Xeon)."]}}